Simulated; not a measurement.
{"property": "adsorption energy", "adsorbate": "Ru(C6H6)(chd)", "adsorbate_name": "(benzene)(1,3-cyclohexadiene)ruthenium", "adsorbate_formula": "C12H14Ru", "surface": "bare θ-TaN(0001), ending in Ta", "series": ["Adsorption of compounds of Ru on bare θ-TaN(0001), ending in Ta, changing the ligands"], "definition": "The energy of the slab with one adsorbate, less those of the relaxed clean slab and the free adsorbate, so that a negative one means binding. It has no zero-point, thermal or spin–orbit term.", "method": "Plane-wave PAW DFT, with a dipole correction and Gaussian smearing of 0.2 eV, extrapolated to none. r²SCAN+rVV10 relaxed the slabs at a cutoff of 570 eV with a shifted 2×2 mesh, and their energies are single points with a shifted 3×3 mesh. rev-vdW-DF2 and vdW-DF2 each relaxed the lowest structure and its references again, with no search of its own (so a looser form may be lower in it) and with the slab scaled to its own lattice, at 510 eV (570 for vdW-DF2). The free adsorbate is in a box, at Γ with 0.01 eV of smearing, relaxed from a conformer that the learned potential OrbMol chose. The DFT code's cutoffs are the middle of a smooth edge, and its single points have its search for lower electronic states. The slab's runs have no spin, and that with the adsorbate was tested for a magnetic state.", "slab": "The slab was cut from the bulk crystal, with 7 atomic layers, and Ta outermost on both sides. The lowest 3 are held at the bulk's places. Its cell has 48 Ta and 36 N, and one adsorbate on one side, which is 1.12 per nm².", "search": "The learned potential PET-MAD with D3 and another learned potential proposed poses from 240 starts and 48 further moves. DFT took a few steps in 12 trials, and went on to relax 3. The search was for the whole molecule, and didn't look for its reactions, whose products may lie much lower. A further search with PET-MAD, from 80 more starts, let the molecule's ligands slip on its metal, and DFT's trials include its best whole poses. Starts were put in contact, so a barrier may lie between the gas and a structure here.", "known_errors": "Against 5 measured energies of small molecules on RuO₂, IrO₂ and TiN, r²SCAN+rVV10 failed our check. It missed them by 0.47 eV on average (41% of their mean), mostly binding too strongly. The other methods' errors in the energies were 31% in rev-vdW-DF2, 17% in vdW-DF2 and 36% in RPBE. None of those adsorbates had Ru. Against the RPA on its own structures, on Cu, Ru, Mo and TiN, r²SCAN+rVV10 bound molecules more strongly by 0.42 eV on average (44%, in 38 cases), and atoms and radicals by 0.45 eV (12%, in 17). rev-vdW-DF2 did so by 21% and 13%. In 70 random cases, two searches that were at least as thorough as this one differed by over 0.05 eV in five (by up to 1.2 eV, or about 50%), and in a sixth only one of them found a minimum with the molecule whole. So a lower structure is missed in a few per cent or more. In 25 cases, 1.3 to 2 times the area moved the energy by 0.02 eV on average (1%), and 0.19 at most. On ten metallic faces two more held layers moved CO's and O's energies by 0.06 eV on average (2%), and by 0.13 at most.", "notes": ["A ligand has slipped or loosened, so that 5 of the molecule's 10 Ru–C bonds are still near a normal length.", "θ-TaN has the structure of WC, and isn't the usual hexagonal phase, ε. Barrier films are mostly cubic or amorphous.", "The energies here count from a higher, metastable form."], "doubts": ["Some of these results are doubtful; see the notes after them."], "adsorption_energy_eV": {"r²SCAN+rVV10": -6.42, "rev-vdW-DF2": -5.61, "vdW-DF2": -3.07}, "agreement": "The 3 functionals agree on the sign. They span 3.35 eV, or 52% of r²SCAN+rVV10's value.", "in_r²SCAN+rVV10": {"geometry": {"about": "A bond here is a distance within 0.4 Å of the sum of two covalent radii, or 0.3 Å with H.", "binding": "Its Ru is bonded to 3 Ta of the surface; 4 of its C are each bonded to 1 Ta of the surface; 2 of its C are each bonded to 2 Ta of the surface; 2 of its C are each bonded to 3 Ta of the surface; 5 of its H are each bonded to 1 Ta of the surface. Within the adsorbate 5 Ru–C bonds opened.", "bonds_to_the_surface": {"adsorbate Ru (which had bonds to 10 C) to surface Ta (which had 3 N among its neighbours)": {"ang": [2.5, 2.7, 2.79], "bond_index_ICOBI": [0.83, 0.38, 0.39]}, "adsorbate C (which had bonds to 2 C, 1 H and 1 Ru) to surface Ta (which had 3 N among its neighbours)": {"ang": [2.05, 2.29, 2.3, 2.32, 2.33, 2.39, 2.43, 2.48, 2.48, 2.51, 2.58, 2.61, 2.75, 2.79], "bond_index_ICOBI": [0.67, 0.42, 0.35, 0.35, 0.33, 0.39, 0.34, 0.32, 0.32, 0.28, 0.27, 0.24, 0.16, 0.1]}, "adsorbate H (which had bonds to 1 C) to surface Ta (which had 3 N among its neighbours)": {"ang": [2.05, 2.08, 2.2, 2.2, 2.22], "bond_index_ICOBI": [0.1, 0.1, 0.07, 0.08, 0.07]}}, "height_of_its_lowest_C_over_the_outermost_Ta_ang": 1.7, "its_most_changed_bonds_free_and_adsorbed_ang": {"Ru–C": [[2.24, 3.762], [2.211, 3.258], [2.158, 3.076], [2.213, 3.107]], "C–C": [[1.419, 1.571], [1.413, 1.562], [1.418, 1.536], [1.419, 1.528]], "C–H": [[1.084, 1.145], [1.083, 1.13], [1.083, 1.13], [1.088, 1.134]]}, "largest_move_in_the_slab_but_for_H_ang": {"Ta": 0.13}, "shortest_distance_to_its_periodic_images_ang": 2.26}, "parts_of_the_energy_eV": {"straining_the_slab": 0.42, "straining_the_adsorbate": 11.18, "between_its_periodic_images_without_the_slab": -0.06, "joining_the_two_in_those_shapes": -17.96}, "rVV10's_term_within_the_whole_eV": -1.41, "bader_charges_e": {"net_on_the_adsorbate's_atoms": -3.2, "at_its_closest_bonds_before_and_after": {"adsorbate Ru (which had bonds to 10 C)": [0.68, -0.08], "adsorbate H (which had bonds to 1 C)": [-0.02, -0.08], "adsorbate C (which had bonds to 2 C, 1 H and 1 Ru)": [-0.08, -0.36], "surface Ta (which had 3 N among its neighbours)": [0.79, 1.23]}}, "dipole_of_the_free_adsorbate_debye": 1.5, "work_function_clean_and_covered_eV": [5.23, 3.36], "d_band_centre_of_the_clean_site_from_the_fermi_level_eV": {"Ta": 1.42}, "other_relaxed_structures": [{"binding": "Its Ru is bonded to 1 Ta of the surface; 3 of its C are each bonded to 1 Ta of the surface; 1 of its C is bonded to 3 Ta of the surface; 2 of its C are each bonded to 2 Ta of the surface; 5 of its H are each bonded to 1 Ta of the surface. Within the adsorbate 2 Ru–C bonds opened.", "closest_bonds": ["adsorbate Ru (which had bonds to 10 C) to surface Ta (which had 3 N among its neighbours), 2.62 Å", "adsorbate C (which had bonds to 2 C, 1 H and 1 Ru) to surface Ta (which had 3 N among its neighbours), 2.23 Å"], "energy_from_the_same_zero_eV": -5.63}], "structure": {"about": "In Å, from the slab's nearest atom, with z along the outward normal.", "cell_ang": [[10.15, 0.0, 0.0], [-5.075, 8.79, 0.0], [0.0, 0.0, 30.0]], "adsorbate": ["Ru -2.00 2.88 2.13", "C 0.77 1.20 1.80", "C 0.14 -0.21 2.03", "C -1.41 -0.16 1.85", "C -1.97 0.87 2.84", "C -1.02 1.71 3.53", "C 0.03 2.22 2.68", "H 1.84 1.13 2.15", "H 0.47 -0.70 2.95", "H -1.81 -1.17 2.14", "H -2.84 0.53 3.38", "H -1.12 1.98 4.57", "H 0.68 2.98 3.12", "C -1.78 5.59 3.30", "C -2.59 4.75 4.32", "C -3.29 3.56 3.70", "C -3.99 3.85 2.48", "C -3.91 5.18 1.87", "C -2.61 5.89 2.03", "H -1.49 6.54 3.77", "H -0.85 5.08 3.06", "H -1.92 4.42 5.12", "H -3.34 5.40 4.79", "H -3.68 2.80 4.36", "H -4.95 3.29 2.33", "H -4.82 5.83 2.10", "H -2.82 7.01 2.09"], "nearest_atoms_of_the_slab": ["Ta 0.00 0.00 0.00", "Ta -2.51 7.36 0.09", "Ta -5.10 5.87 0.04", "Ta -2.55 -1.50 0.09", "Ta 2.55 1.46 0.10", "Ta -5.09 2.88 0.15", "Ta -2.60 4.52 0.07", "Ta -2.54 1.44 0.16", "Ta -0.01 2.95 0.17", "N 0.86 1.49 -1.37", "Ta 0.05 5.86 0.09", "N -1.71 -0.01 -1.38", "N -4.26 4.41 -1.38", "N -1.69 2.94 -1.32", "N -1.68 5.89 -1.38", "Ta -7.59 4.41 0.07", "N 0.84 -1.46 -1.41", "Ta -0.02 8.77 0.09"]}}, "as_the_other_functionals_relaxed_it": {"rev-vdW-DF2": {"lattice_longer_by_percent": 0.3, "bond_from_its_Ru_to_Ta_ang": 2.51}, "vdW-DF2": {"lattice_longer_by_percent": 2.7, "binding": "Its Ru is bonded to 3 Ta of the surface; 2 of its C are each bonded to 1 Ta of the surface; 2 of its C are each bonded to 3 Ta of the surface; 2 of its C are each bonded to 2 Ta of the surface; 2 of its H are each bonded to 1 Ta of the surface. Within the adsorbate 5 Ru–C bonds opened.", "bond_from_its_Ru_to_Ta_ang": 2.56}}, "orbital_levels_from_the_vacuum_eV": {"about": "An empty level within 1.2 eV of the vacuum is left out.", "r²SCAN+rVV10": {"free_adsorbate": {"highest_filled": -4.54}}}, "notes_on_the_results": {"doubts": ["In r²SCAN+rVV10, the DFT code gave the warning unconfirmed_nonmagnetic_state for the slab with the adsorbate.", "It counts as whole, but has 5 Ru–C bonds stretched by over 18%, and so has gone part of the way to a reaction."]}, "runs_below": "They are those on the slab with its adsorbate, and any that ran out of memory. The references' had like inputs, and are left out with their warnings. The first steps were stopped after six on purpose, which the DFT code can call a failure.", "run_times": ["relaxations with a learned potential, and not DFT (111 atoms): 51 s on one shared H100.", "search for poses with the learned potential PET-MAD-S 1.6.0 and D3, 2 runs (111 atoms): 1,136 to 1,401 s each on 16 vCPUs (AMD EPYC).", "r²SCAN+rVV10 first steps from several poses in the DFT code, 3 runs (111 atoms): 1,094 to 4,184 s each on 8 vCPUs (AMD EPYC, Intel Xeon).", "r²SCAN+rVV10 relaxation, 4 runs (111 atoms): 449 to 826 s each on 8 vCPUs (AMD EPYC, Intel Xeon).", "r²SCAN+rVV10 single point (111 atoms): 5,715 s on 16 vCPUs (AMD EPYC).", "r²SCAN+rVV10 single point (111 atoms): 1,133 s on 8 vCPUs (Intel Xeon).", "run in the DFT code that needed more memory: 762 s on 8 vCPUs (AMD EPYC).", "rev-vdW-DF2 relaxation (111 atoms): 1,749 s on 8 vCPUs (Intel Xeon).", "rev-vdW-DF2 single point (111 atoms): 496 s on 8 vCPUs (Intel Xeon).", "vdW-DF2 relaxation (111 atoms): 677 s on 8 vCPUs (AMD EPYC).", "vdW-DF2 single point (111 atoms): 358 s on 8 vCPUs (Intel Xeon)."]}